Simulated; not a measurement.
{"property": "how strain changes a hop's barrier", "host": "SiGe ordered as zinc blende", "formula": "SiGe", "defect": "an interstitial Ca", "symbol": "Ca_i", "method": "Plane-wave PAW DFT, in a supercell of 256 sites with one k-point away from Γ, Gaussian smearing of 0.01 eV and no symmetry, at 0 K and without vibrations, dispersion or spin–orbit coupling. The starts are the lowest form and the highest saddle of the lowest path for long-range travel that a search with elastic bands had found in r²SCAN, without strain and with an older build. r²SCAN relaxed the atoms to 0.005 eV/Å without strain, and to 0.01 at each strain of the series. The saddle, to twice those forces, came from a minimum-mode search that tested its curvature and order once but not its ends, and was mostly followed by relaxations across that mode and our own Newton steps along it. HSE06 and PBEsol each moved the atoms again, without strain. Each method has its own lattice and elastic constants, and its cutoff's middle is 450 eV in r²SCAN, 390 eV in HSE06 and 390 eV in PBEsol. Each relaxed cell was searched for lower electronic states. A strained one starts from the unstrained structure and magnetic order, so another form may come lower under strain. Dipoles come from the stress less the perfect supercell's, averaged over the defect's own symmetry. Charged formation energies have Kumagai and Oba's correction, with r²SCAN's static permittivity and its slope in the strain. Their dipoles take the band edge's own slope, in place of the program's estimated offset. A barrier is a plain difference of energies.", "known_error": "This kind missed its check against measurements. The main methods missed five measured migration volumes, all small, by 93% of their mean size on average. Only one was in a host with a gap, germanium, where r²SCAN has the right sign but over twice the size. No saddle's anisotropy was checked. A migration volume can depend on the supercell's size, mostly in oxides and Ge. In r²SCAN a larger supercell changed 13 of 77 migration volumes by over 10% and 0.5 Å³, with a median of 19% among those. Ten of them were among the 32 in oxides, and two among the five in Ge.", "definitions": "Strain and stress are positive in tension. The conventional cell's a lies along x and its b in the plane of x and y, and tensors are listed as xx, yy, zz, yz, xz and xy. The elastic dipole is minus the formation energy's slope in the strain, with the atoms' chemical potentials fixed. The relaxation volume is that energy's slope in the pressure, where 1 Å³ is 6.24 meV/GPa. It's the crystal's change of volume at a fixed number of sites. An atom's listed neighbours are only its nearest, and may leave out bonds that are over about a tenth longer. A charged defect's values depend on where its electrons go, and have the Fermi level tied to the valence band's top unless they name the conduction band. Where a strain splits either edge, dipoles and slopes take its mean. The barrier is the saddle's energy over the lowest form's, which needn't lie beside it, and leaves out the defect's formation. The migration dipole is the saddle's less the mean over the lowest form's orientations, and a positive migration volume means that pressure raises the barrier. Under biaxial strain the crystal is a film on the named plane with a free face, and under uniaxial stress a bar along the named direction with free sides, both by linear elasticity. Slopes are for the printed orientation under each equivalent plane or direction. The series takes at each sign the one that lowers the energy most, as if the defect could turn, and does so for the form and the saddle separately, so it gives the easiest copy of this hop, which needn't be enough for long-range travel. The barrier's slopes hold only while a strain splits the lowest form's orientations by less than kT.", "notes": ["This charge needn't be the stable one at a given Fermi level."], "host_crystal": {"space_group": "F-43m", "a_b_c_Å": {"r²SCAN": [5.547, 5.547, 5.547], "HSE06": [5.551, 5.551, 5.551], "PBEsol": [5.54, 5.54, 5.54]}, "volume_per_atom_Å3": {"r²SCAN": 21.33, "HSE06": 21.38, "PBEsol": 21.25}, "bulk_modulus_GPa": {"r²SCAN": 84, "HSE06": 85, "PBEsol": 81}, "elastic_constants_in_r²SCAN_GPa": {"C11": 149, "C12": 52, "C44": 77}, "band_gap_eV": {"r²SCAN": 0.77, "HSE06": 1.1, "PBEsol": 0.46}, "gap_under_pressure_meV_per_GPa": {"r²SCAN": -17.5, "HSE06": -17.6, "PBEsol": -19.4}}, "lowest_form": {"charge": 2, "net_spin_μB": 0, "structure_in_r²SCAN": {"point_group_within_0.04_Å": "-43m", "in_words": "One Ca lies between the sites, with 4 Ge at 2.62 Å and 6 Si at 2.88 Å.", "nearest_atoms_Å": ["Ca 0.00 0.00 0.00", "Ge -1.52 -1.51 -1.51", "Ge 1.51 1.51 -1.51", "Ge 1.51 -1.51 1.51", "Ge -1.51 1.51 1.51", "Si 0.00 0.00 2.88", "Si 0.00 0.00 -2.88", "Si 0.00 -2.88 0.00", "Si 2.88 0.00 0.00", "Si -2.88 0.00 0.00", "Si 0.00 2.88 0.00"]}, "Bader_charges_and_volumes_in_r²SCAN": "Ca +1.21 e and 11.6 Å³; the perfect host's Ge -0.35 e and 23.4 Å³; the perfect host's Si +0.35 e and 19.2 Å³", "elastic_dipole_eV": {"r²SCAN": [14.6, 14.6, 14.6, 0.0, 0.0, 0.0], "HSE06": [14.2, 14.2, 14.2, 0.0, 0.0, 0.0], "PBEsol": [13.3, 13.3, 13.3, 0.0, 0.0, 0.0]}, "relaxation_volume_Å3": {"r²SCAN": 27.7, "HSE06": 26.8, "PBEsol": 26.2}, "relaxation_volume_with_the_Fermi_level_at_the_conduction_band_Å3": {"r²SCAN": 22.1, "HSE06": 21.2, "PBEsol": 20.0}}, "saddle": {"charge": 2, "net_spin_μB": 0, "structure_in_r²SCAN": {"point_group_within_0.04_Å": "3m", "in_words": "One Ca lies between the sites, with 3 Si at 2.61 Å and 3 Ge at 2.61 Å. The host's other largest moves are Ge by 0.32 Å, Ge by 0.32 Å, Ge by 0.32 Å and Si by 0.31 Å.", "nearest_atoms_Å": ["Ca 0.00 0.00 0.00", "Si 0.81 0.81 2.34", "Ge -0.82 -0.82 -2.34", "Ge 2.34 -0.82 0.82", "Si 0.81 -2.34 -0.81", "Ge -0.82 2.34 0.82", "Si -2.34 0.81 -0.81"]}, "Bader_charges_and_volumes_in_r²SCAN": "Ca +1.22 e and 12.1 Å³", "elastic_dipole_eV": {"r²SCAN": [17.1, 17.1, 17.1, 5.5, 5.5, -5.5], "HSE06": [16.8, 16.8, 16.8, 5.3, 5.3, -5.3], "PBEsol": [15.6, 15.6, 15.6, 5.0, 5.0, -5.0]}, "relaxation_volume_Å3": {"r²SCAN": 32.4, "HSE06": 31.5, "PBEsol": 30.8}, "relaxation_volume_with_the_Fermi_level_at_the_conduction_band_Å3": {"r²SCAN": 26.8, "HSE06": 25.9, "PBEsol": 24.6}}, "hop": {"largest_moves_between_its_ends": "Ca by (-1.4, -1.4, 1.4) Å", "barrier_eV": {"r²SCAN": 1.55, "HSE06": 1.58, "PBEsol": 1.47}, "migration_dipole_eV": {"r²SCAN": [2.5, 2.5, 2.5, 5.5, 5.5, -5.5], "HSE06": [2.5, 2.5, 2.5, 5.3, 5.3, -5.3], "PBEsol": [2.3, 2.3, 2.3, 5.0, 5.0, -5.0]}, "migration_volume_Å3": {"r²SCAN": 4.7, "HSE06": 4.7, "PBEsol": 4.6}, "slopes_of_the_barrier": {"meV_per_%_of_biaxial_strain": {"(0 0 1), (0 1 0), (1 0 0)": {"r²SCAN": -32, "HSE06": -32, "PBEsol": -29}}, "meV_per_%_of_strain_under_uniaxial_stress": {"[1 1 0], [1 0 -1], [0 1 -1]": {"r²SCAN": 41, "HSE06": 40, "PBEsol": 38}, "[1 -1 0], [0 1 1], [1 0 1]": {"r²SCAN": -72, "HSE06": -71, "PBEsol": -65}}}, "classical_rates_with_an_assumed_prefactor_of_1e13_per_s": {"at_400_°C": {"log10_of_hops_per_s": {"r²SCAN": 1.4, "HSE06": 1.2, "PBEsol": 2.0}, "factor_at_1_GPa_of_pressure": {"r²SCAN": 0.61, "HSE06": 0.6, "PBEsol": 0.61}, "range_of_the_methods_in_decades": 0.8}, "at_1000_°C": {"log10_of_hops_per_s": {"r²SCAN": 6.9, "HSE06": 6.8, "PBEsol": 7.2}, "factor_at_1_GPa_of_pressure": {"r²SCAN": 0.77, "HSE06": 0.76, "PBEsol": 0.77}, "range_of_the_methods_in_decades": 0.4}}}, "agreement_of_the_methods": "Each of the defect's volumes and slopes has 3 methods. Of the 8 that aren't close to zero, they agree on every sign, and their range is a median 8% of the largest size.", "series_in_r²SCAN": {"hydrostatic_pressure": {"volume_change_%": [-1.5, 0.0, 1.5], "pressure_GPa": [1.31, 0.0, -1.22], "lowest_form": {"mean_distance_from_Ca_to_its_4_nearest_Ge_Å": [2.613, 2.625, 2.636]}, "saddle": {"mean_distance_from_Ca_to_its_3_nearest_Si_Å": [2.595, 2.607, 2.62]}, "barrier_eV": [1.584, 1.548, 1.511]}, "biaxial_strain_on_(0 0 1)_unless_another_is_named": {"strain_%": [-2.0, -1.0, 0.0, 1.0, 2.0], "stress_GPa": [-3.53, -1.7, 0.0, 1.59, 3.07], "volume_change_per_unit_strain": 1.3, "lowest_form": {"mean_distance_from_Ca_to_its_4_nearest_Ge_Å": [2.604, 2.614, 2.625, 2.635, 2.645]}, "saddle": {"mean_distance_from_Ca_to_its_3_nearest_Si_Å": [2.587, 2.597, 2.607, 2.618, 2.628]}, "barrier_eV": [1.6, 1.577, 1.548, 1.513, 1.474]}, "uniaxial_stress_along_[1 1 0]_unless_another_is_named": {"strain_%": [-1.0, 0.0, 1.0], "stress_GPa": [-1.63, 0.0, 1.55], "volume_change_per_unit_strain": 0.63, "lowest_form": {"mean_distance_from_Ca_to_its_4_nearest_Ge_Å": [2.62, 2.625, 2.629]}, "saddle": {"direction": ["[1 1 0]", null, "[1 -1 0]"], "mean_distance_from_Ca_to_its_3_nearest_Si_Å": [2.605, 2.607, 2.615]}, "barrier_eV": [1.505, 1.548, 1.476]}}, "run_times": ["r²SCAN relaxation and search for lower states of the perfect supercell, in the DFT code (256 atoms): 131 s on 32 vCPUs (AMD EPYC).", "r²SCAN relaxation and search for lower states, in the DFT code (257 atoms): 347 s on 32 vCPUs (Intel Xeon).", "r²SCAN relaxations and searches for lower states under strain of the perfect supercell, in the DFT code, 4 runs (256 atoms): 213 to 426 s each on 32 vCPUs (AMD EPYC).", "r²SCAN relaxations and searches for lower states under strain, in the DFT code (257 atoms): 2,323 s on 32 vCPUs (Intel Xeon).", "r²SCAN saddle search and search for lower states, in the DFT code (257 atoms): 697 s on 32 vCPUs (AMD EPYC).", "r²SCAN saddle searches and searches for lower states under strain, in the DFT code (257 atoms): 1,496 s on 32 vCPUs (Intel Xeon).", "HSE06 relaxation and search for lower states of the perfect supercell, in the DFT code (256 atoms): 55 s on one H200.", "HSE06 relaxation and search for lower states, in the DFT code (257 atoms): 53 s on one H200.", "HSE06 saddle search and search for lower states, in the DFT code (257 atoms): 54 s on one H200.", "PBEsol relaxation and search for lower states of the perfect supercell, in the DFT code (256 atoms): 169 s on 16 vCPUs (AMD EPYC).", "PBEsol relaxation and search for lower states, in the DFT code (257 atoms): 213 s on 16 vCPUs (Intel Xeon).", "PBEsol saddle search and search for lower states, in the DFT code (257 atoms): 220 s on 16 vCPUs (Intel Xeon)."]}